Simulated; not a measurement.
{"series": "Core levels after a step on bare Mo(110): MCl₅ dissociates at its bond to Cl", "what_changes": "the central atom M", "about": "These values are gathered from the members' own records, and the series may have further members that aren't given here. A pair of members is compared in the methods that have both. The methods disagree on it if two put it in opposite orders, each by more than any stated margin, and it's otherwise too close to tell if one is within that margin. Signs are counted likewise. A percentage is null where the mean size is within the margin. Agreement between methods doesn't show that they're right.", "quantities": [{"quantity": "Cl 2p3/2 binding energy from the Fermi level, in eV", "methods_and_checks": ["Plane-wave PAW DFT in VASP 6.6.1, as the difference of total energies with and without a core hole, corrected on a surface for the hole's periodic images. Each functional takes the same structure, which r²SCAN+rVV10 in our DFT code relaxed, mostly from a learned potential's proposal. Each element's binding energies are tied to one measured line, so the functionals' agreement on their size shows little, and it's their changes between members that test them. The runs have a frozen core, and on our test molecules r²SCAN's 2p shifts of Al, Si, P and S were on average 6 to 7% larger than all-electron PySCF's, by up to 0.6 eV, and some metals' were off by as large a share or more. A small shift whose initial- and final-state parts nearly cancel can be off by a larger one. A member with unlike atoms of an element gives the sort that its note names. Unless the quantity names an element, that atom can be of another element from one member to the next, as the one that binds comes first. Outside metals each face has its own zero, its vacuum level, so a change of binding energy between faces includes that of their potentials, and spectra wouldn't show it as it stands. Members can differ in their site and coverage, and their own records have the known errors."], "members": [{"member": "Mo", "note": "2p3/2 of Cl, bonded to 3 Mo of the surface; its own record has a doubt; its sort is unchecked against measurements", "r²SCAN": 199.33, "RPBE": 199.36, "PBEsol": 199.41}, {"member": "Ta", "note": "2p3/2 of Cl, bonded to 3 Mo of the surface; its own record has a doubt; its sort is unchecked against measurements", "r²SCAN": 199.31, "RPBE": 199.33, "PBEsol": 199.38}, {"member": "W", "note": "2p3/2 of Cl, bonded to 3 Mo of the surface; its sort is unchecked against measurements", "r²SCAN": 199.3, "RPBE": 199.33, "PBEsol": 199.37}], "agreement": {"margin": 0.1, "all methods": {"on_each_member's_sign": {"agree": 3, "disagree": 0}, "on_each_pair's_order": {"agree": 0, "disagree": 0, "too_close_to_tell": 3}}, "RPBE against r²SCAN": {"on_each_member's_sign": {"agree": 3, "disagree": 0}, "on_each_pair's_order": {"agree": 0, "disagree": 0, "too_close_to_tell": 3}, "mean_difference": 0.0267, "mean_absolute_difference_as_percent_of_the_mean_size": 0.0, "mean_absolute_difference_in_changes_between_members_as_percent_of_their_mean_size": null}, "PBEsol against r²SCAN": {"on_each_member's_sign": {"agree": 3, "disagree": 0}, "on_each_pair's_order": {"agree": 0, "disagree": 0, "too_close_to_tell": 3}, "mean_difference": 0.0733, "mean_absolute_difference_as_percent_of_the_mean_size": 0.0, "mean_absolute_difference_in_changes_between_members_as_percent_of_their_mean_size": null}}}, {"quantity": "shift from the substrate's own line, of a surface atom that the species has changed, in eV", "methods_and_checks": ["Plane-wave PAW DFT in VASP 6.6.1, as the difference of total energies with and without a core hole, corrected on a surface for the hole's periodic images. Each functional takes the same structure, which r²SCAN+rVV10 in our DFT code relaxed, mostly from a learned potential's proposal. Each element's binding energies are tied to one measured line, so the functionals' agreement on their size shows little, and it's their changes between members that test them. The runs have a frozen core, and on our test molecules r²SCAN's 2p shifts of Al, Si, P and S were on average 6 to 7% larger than all-electron PySCF's, by up to 0.6 eV, and some metals' were off by as large a share or more. A small shift whose initial- and final-state parts nearly cancel can be off by a larger one. A member with unlike atoms of an element gives the sort that its note names. Unless the quantity names an element, that atom can be of another element from one member to the next, as the one that binds comes first. Outside metals each face has its own zero, its vacuum level, so a change of binding energy between faces includes that of their potentials, and spectra wouldn't show it as it stands. Members can differ in their site and coverage, and their own records have the known errors."], "members": [{"member": "Mo", "note": "3d5/2 of surface Mo bonded to 10 Mo, and to Mo and Cl of the species; its own record has a doubt; its sort is unchecked against measurements", "r²SCAN": -0.18, "RPBE": -0.18, "PBEsol": -0.19}, {"member": "Ta", "note": "3d5/2 of surface Mo bonded to 10 Mo, and to Cl of the species; its own record has a doubt; its sort is unchecked against measurements", "r²SCAN": -0.18, "RPBE": -0.19, "PBEsol": -0.18}, {"member": "W", "note": "3d5/2 of surface Mo bonded to 10 Mo, and to W and Cl of the species; the mean of 2 at -0.23 and 1 at -0.03 in r²SCAN; its sort is unchecked against measurements", "r²SCAN": -0.16, "RPBE": -0.17, "PBEsol": -0.17}], "agreement": {"margin": 0.1, "all methods": {"on_each_member's_sign": {"agree": 3, "disagree": 0}, "on_each_pair's_order": {"agree": 0, "disagree": 0, "too_close_to_tell": 3}}, "RPBE against r²SCAN": {"on_each_member's_sign": {"agree": 3, "disagree": 0}, "on_each_pair's_order": {"agree": 0, "disagree": 0, "too_close_to_tell": 3}, "mean_difference": -0.00667, "mean_absolute_difference_as_percent_of_the_mean_size": 3.8, "mean_absolute_difference_in_changes_between_members_as_percent_of_their_mean_size": null}, "PBEsol against r²SCAN": {"on_each_member's_sign": {"agree": 3, "disagree": 0}, "on_each_pair's_order": {"agree": 0, "disagree": 0, "too_close_to_tell": 3}, "mean_difference": -0.00667, "mean_absolute_difference_as_percent_of_the_mean_size": 3.8, "mean_absolute_difference_in_changes_between_members_as_percent_of_their_mean_size": null}}}]}